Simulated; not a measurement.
{"formula": "Mn4Ni2GeSi", "space_group": "P-4m2", "property": "electric field gradients and quadrupole couplings", "method": {"name": "r²SCAN", "program": "our DFT code", "known_error": "In our tests on 74 crystals, none a known magnet or with a U, 83 quadrupole couplings lay typically 10% from the measured ones, but small ones can be far off, and in four salts with nearly degenerate d orbitals Fe's Mössbauer splittings were mostly 1.6 to 3 times too large."}, "notes": ["The gradients are for atoms at rest. Vzz is the tensor's principal value of largest size. A coupling is the size of eQVzz/h, for the isotope's tabulated quadrupole moment Q (Stone, IAEA, INDC(NDS)-0833, 2021). A site's number counts its element's sites in the structure's order.", "The gradient at Ni is less sure than the known error says. In our repeats of gradients over 0.3 × 10²¹ V/m² that passed our other checks, our DFT code's and VASP's sizes differed by over a quarter at 17 of 48 sites of Ni and 12 of 44 of Ir, against 4% of all others.", "The gradients are those of the magnetic state, whose order, uneven filling of the orbitals or slight distortion can give a site a gradient or an asymmetry that the structure's symmetry forbids. Where it makes a site's atoms differ, the largest is given. An NQR line leaves out the hyperfine field of that order, which would split it.", "The remaining notes are on the crystal's structure and ground state.", "r²SCAN can give a metal moments that are too large, or that the real one lacks, and can choose the wrong order.", "r²SCAN's large moments on Mn made several metals' volumes over 5% too large in our tests."], "caution": "Some of these results are doubtful; see the notes after them.", "structure": {"cell": {"a": 3.844, "c": 6.762}, "sites": [["Mn", "1a", 0, 0, 0], ["Mn", "1c", 0.5, 0.5, 0.5], ["Mn", "2g", 0, 0.5, 0.2556], ["Ni", "2g", 0, 0.5, 0.7382], ["Ge", "1b", 0.5, 0.5, 0], ["Si", "1d", 0, 0, 0.5]], "relaxed_in": "r²SCAN", "starting_structure": "a calculated one from the Open Quantum Materials Database"}, "values": {"sites": {"Mn1": {"Vzz_1e21_V_per_m2": 0.9, "asymmetry": 0.0, "Vzz_axis": "along c", "isotope": "55Mn", "quadrupole_coupling_size_MHz": 7.17, "highest_NQR_line_MHz": 2.15}, "Mn2": {"Vzz_1e21_V_per_m2": 1.28, "asymmetry": 0.0, "Vzz_axis": "along c", "isotope": "55Mn", "quadrupole_coupling_size_MHz": 10.2, "highest_NQR_line_MHz": 3.06}, "Mn3": {"Vzz_1e21_V_per_m2": 1.77, "asymmetry": 0.41, "Vzz_axis": "along c", "isotope": "55Mn", "quadrupole_coupling_size_MHz": 14.2, "highest_NQR_line_MHz": 4.12}, "Ni": {"Vzz_1e21_V_per_m2": 1.18, "asymmetry": 0.27, "isotope": "61Ni", "quadrupole_coupling_size_MHz": 4.62, "highest_NQR_line_MHz": 2.34}, "Ge": {"Vzz_1e21_V_per_m2": 3.68, "asymmetry": 0.0, "isotope": "73Ge", "quadrupole_coupling_size_MHz": 17.5, "highest_NQR_line_MHz": 2.91}, "Si": {"Vzz_1e21_V_per_m2": 0.67, "asymmetry": 0.0}}}, "ground_state": {"method": "r²SCAN", "program": "our DFT code", "energy_above_hull_meV_per_atom": 104, "magnetic_order": "ferrimagnetic"}, "notes_on_the_results": {"notes": ["By Löwdin's projections, Mn1's d orbitals hold 5.64 electrons, and dxy + dx²−y² − (dxz + dyz)/2 − dz² is +0.06, with z along the axis of Vzz; Mn2's d orbitals hold 5.66 electrons, and dxy + dx²−y² − (dxz + dyz)/2 − dz² is +0.04, with z along the axis of Vzz; Mn3's d orbitals hold 5.77 electrons, and dxy + dx²−y² − (dxz + dyz)/2 − dz² is +0.01, with z along the axis of Vzz. These counts move charge from anions to cations, so they compare only between sites with like neighbours, and to about 0.03 electron. A positive imbalance makes Vzz more positive, but uneven p orbitals, which aren't counted, often outweigh it.", "At Ni, Ge and Si, a coarser mesh of k-points may change the gradient by up to a quarter, or by 0.04 × 10²¹ V/m² where it is small.", "The remaining notes are on the crystal's structure and ground state.", "The crystal's relaxation moved far from the starting structure."]}, "run_times": {"this_property": ["Our DFT code, r²SCAN single point with electric field gradients, 2 runs (8 atoms, spin-polarised): 2.2 min (1,960 k-points) and 2.3 min (3,872 k-points) on 16 vCPUs (Intel Xeon).", "Our DFT code, r²SCAN single point (8 atoms, 810 k-points, spin-polarised): 2.9 min on 4 vCPUs (Intel Xeon).", "Together these used 84 vCPU-minutes."]}}